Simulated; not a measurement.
{"defect": "a vacancy of O", "passivant": "S", "place": "1.0 Å into the amorphous Al₂O₃ from interface 1, the upper As-terminated (001) face of In₀.₅Ga₀.₅As under Al₂O₃", "stack": "Al₂O₃ on As-terminated In₀.₅Ga₀.₅As(001)", "series": ["the passivants of one O vacancy (at O246, a vacancy of O) in a stack of Al₂O₃ on As-terminated In₀.₅Ga₀.₅As(001), by the passivant"], "model": "The clean cell has 247 atoms and is 11.8 × 11.7 Å in the plane. It repeats 20 Å of In₀.₅Ga₀.₅As and 12 Å of amorphous Al₂O₃, with no vacuum. The cell is a periodic stack of 20 Å of In₀.₅Ga₀.₅As(001), at its own r²SCAN lattice in the plane, and 12 Å of amorphous Al₂O₃, of about 3.2 g/cm³. The alloy is ordered, with In and Ga in alternate planes that are normal to the interface. The channel's two faces have 13 As–Al and 4 As–H bonds, and 4 As–As between their own atoms. The film has just enough oxygen to close every shell. The learned potentials NEP89 and PET-MAD melted the film and cooled it over about 110 ps, with restraints that kept the faces' chosen bonds, the layers and a small dipole, and kept it from crystallising. It was chosen from several such quenches for a clean gap and a weak field in the channel, in r²SCAN. r²SCAN made and undid 12 defects in it, to let it settle, and relaxed its atoms and its period. A real interface has many local structures, and this is only one model. Its faces' As was allowed to bond to the film's metal but not to O, which sets a large dipole. Seven As atoms there are threefold. In HSE06 the film's bands, and probably its defects' levels with them, lie 1.7 eV lower against the channel than on a cation-terminated (001) face, and the barrier for electrons is 1.1 eV in place of 2.8. Measured barriers are nearer the latter.", "method": "Plane-wave PAW DFT in our DFT code, with waves that fade out about a cutoff of 510 eV and end at 561, the one k-point (¼, ¼, ¼) and 0.01 eV of Gaussian smearing. The meta-GGA r²SCAN and the screened hybrid HSE06 each relaxed all the atoms, at a fixed lattice. The learned potential PET-MAD, which knows no charge, relaxed 112 starts of the bare defect and 48 with the passivant, and proposed their forms. Rough neutral single points, and then the relaxed states' orbitals, suggested which charges could be stable with the Fermi level between about -1.6 and 1.4 eV on HSE06's scale below. No charge past ±4 was tried, nor past ±2 in a cell that differs from the clean one only by an O atom or an added H. r²SCAN relaxed the likeliest forms, and any that were built by rule, with the charge +2, +1 or 0 when bare and 0 with the passivant. In each charge that the bare defect or the passivated one held, it also relaxed any new form among the lowest two that another learned potential found from those forms and 32 or more distortions. For the bare and the passivated defect that search had two rounds, whose starts and forms are counted together, repeats included. The second had more and other distortions, and handed up to twice as many forms to r²SCAN. HSE06 relaxed the lowest of them, and further starts. Each charge's lowest state was then solved again with a free spin and a search for lower electronic states. A charge counts only if it stays at the defect, and its periodic images are removed by this study's own solution of Komsa and Pasquarello's model for layered dielectrics. The single points are only of the charges that HSE06 holds. So small a cell can't show a shallow level. A layer's band edges are calculated apart, in the same functional on a k-mesh, and lined up by the potential at its inner atoms. They are the bulk material's, and lack a thin layer's confinement, though a monolayer's are those of the lone sheet. A crystal's have r²SCAN's shift from spin–orbit coupling, which nothing else has, and a glass's lie in the tails of its bands. No energy has vibrations or temperature.", "known_errors": "Against 10 measured activation energies of H₂'s reaction with dangling bonds and of the H's loss, with zero-point terms, HSE06 was 0.35 eV off on average (16% of their size). That missed our marks, but beat predicting no change between like cases. The others' mean misses were: HISS 0.36 eV (17%), r²SCAN 0.39 eV (18%). At the Si and Ge of a channel, its barriers counted from H₂ in the gas were on average 0.33 eV too low (21%), and its energies to free an H atom 0.48 eV too high (18%). Some of the measured barriers count from H₂ dissolved in the oxide, which could move that first error by 0.1 eV (6%) either way. Those are all in Si, SiGe, SiC or SiO₂, and no other material's, passivant's or step's energy was checked. r²SCAN's anharmonic X–H stretches were on average 2.6% from 12 measured ones, some of them on free surfaces. That failed our check, as it did no better between like cases than predicting no change. Against 10 measured levels of dangling bonds at Si and SiC under SiO₂, HSE06 was 0.58 eV off on average (28% of the gap). That failed our check, as it did no better between like cases than predicting no change. On Si its +1/0 levels were on average 0.31 eV too low (28%), and its 0/−1 levels 0.13 eV too high (12%). On SiC those of a C adatom over a second-layer C, which may not be the measured centre, were 2.01 eV too high (62%). Against 46 measured levels of main-group defects in bulk crystals, placed in the middle of such stacks' channels, HSE06 gave a value for 43, and was 0.13 eV off on average (7% of the gap). That missed our marks, but beat predicting no change between like cases. Against 24 measured levels of transition metals placed likewise, HSE06 was 0.18 eV off on average (13% of the gap). That passed our check. Against 9 measured levels in insulators, which are less surely assigned, HSE06 gave a value for 7, and was 0.54 eV off on average (8% of the insulator's calculated gap), mostly too low. That missed our marks, but beat predicting no change between like cases. Against 36 measured valence offsets at insulators, HSE06 was 0.73 eV off on average (36% of their size), mostly too low. That missed our marks, but beat predicting no change between like cases. HSE06's isotropic hyperfine couplings were a median of 22% from 9 measured ones. That missed our marks, but beat predicting no change between like cases. This stack's HSE06 barrier for holes from In₀.₅Ga₀.₅As into amorphous Al₂O₃, as a mean over its interfaces, is 1.17 eV (44%) over one laboratory's measurement. This stack's HSE06 barrier for electrons from the valence edge of In₀.₅Ga₀.₅As into amorphous Al₂O₃, as a mean over its interfaces, is 1.76 eV (52%) under the median of 2 laboratories' measurements. A 4×4 k-mesh moved r²SCAN's formation energies of seven defects by up to 0.03 eV (about 1%) in a stack on Si that is 12 Å wide, and a Si vacancy's by 0.18 eV (about 5%) in one of 11 Å. The search for forms had one round unless the method says two, and it can miss a lower one, above all in a glass. After one round, a harder search put some charge over 0.1 eV lower in r²SCAN in 18 of 70 random defects, by 0.55 eV on average (19% of those formation energies) and up to 1.3. After two, a third round did so in 8 of 50 others, by 0.47 eV on average (23% of those formation energies) and up to 1.0. A state with fewer than two unpaired electrons had our DFT code's light search for lower electronic states, and its standard one lowered none of 180 such states. In 139 defects, VASP's r²SCAN levels on the same structures differed by 0.02 eV on average (0.8% of the first layer's HSE06 gap). In 73 cases drawn at random, a wider search from another seed found a passivated form over 0.1 eV lower in r²SCAN for 21, by up to 3.44 eV (74% of its binding energy). In 69 cases, VASP's r²SCAN binding energy on the same structures differed by 0.03 eV on average (0.5%).", "notes": ["Bare: In HSE06 these atoms have left their sites in the clean stack, by up to 2.2 Å: in charge 0, As103. The energies and levels of such a charge include that rearrangement.", "Bare: No vacancy was annealed. An ionic glass can close up around an ionised one, so charge +2 may reach lower forms, which would raise its levels. In two bulk cells of amorphous IGZO, anneals gained 0.5 to 0.9 eV, though much of that may have been the glass's own ageing.", "Bare: Other charges were tried only in r²SCAN, which gave none that HSE06 took up. This cell can't show a shallow level.", "Bare: The defect may have further levels in its own layer's wider gap, since a charge whose orbital lies in the bands of In₀.₅Ga₀.₅As can't be kept on it here.", "With the passivant: No other charge was run, as no form had an orbital at the defect that could take one in that range. This cell can't show a shallow level.", "With the passivant: The defect may have further levels in its own layer's wider gap, since a charge whose orbital lies in the bands of In₀.₅Ga₀.₅As can't be kept on it here."], "conventions": "Edges, levels and orbitals count from each functional's own valence edge of In₀.₅Ga₀.₅As, where that layer comes nearest to the bare defect. A built-in field makes that edge vary with depth, which moves any energy that changes the charge. A binding energy is what it takes to remove the passivant, and a reaction energy is negative where passivation gives energy off. A solid element has its r²SCAN structure, a dense k-mesh, and no spin unless it's Cr, Mn, Fe, Co or Ni. An energy at an edge or at mid-gap has the Fermi level there in In₀.₅Ga₀.₅As, and each defect in its lowest held charge. Atoms keep their numbers in the clean stack, added ones follow those, and z runs across the layers. Each near atom is at its periodic image nearest the defect, so a bond may cross the cell's edge. An IAO charge is an atom's charge in our DFT code's intrinsic atomic orbitals.", "band_edges_eV": {"HSE06": {"In₀.₅Ga₀.₅As": {"valence": 0.0, "conduction": 0.52}, "amorphous Al₂O₃": {"valence": -4.03, "conduction": 1.41}}, "HISS": {"In₀.₅Ga₀.₅As": {"valence": 0.0, "conduction": 0.84}, "amorphous Al₂O₃": {"valence": -4.64, "conduction": 1.87}}, "TASK": {"In₀.₅Ga₀.₅As": {"valence": 0.0, "conduction": 0.83}, "amorphous Al₂O₃": {"valence": -3.74, "conduction": 2.38}}, "r²SCAN": {"In₀.₅Ga₀.₅As": {"valence": 0.0, "conduction": 0.19}, "amorphous Al₂O₃": {"valence": -3.37, "conduction": 1.0}}, "G₀W₀ from HSE06, in the bulk crystal, on HSE06's scale, with no like correction to the defect's levels": {"known_error": "G₀W₀'s edges aren't shown to be better than the hybrids'. It has no vertex terms or vibrations, its gap of Si is 1.41 eV, or 26% over the 1.12 measured at room temperature, and a start from r²SCAN made seven crystals' gaps 6 to 15% narrower.", "In₀.₅Ga₀.₅As": {"valence": -0.53, "conduction": 0.14}}}, "binding_energy_eV": {"against a free S atom": {"with both in charge 0": {"HSE06": 4.07, "HISS": 4.12, "r²SCAN": 4.26}, "at the valence edge": {"HSE06": 4.07, "HISS": 4.12, "r²SCAN": 4.26}, "at mid-gap": {"HSE06": 4.07, "HISS": 4.12, "r²SCAN": 4.26}, "at the conduction edge": {"HSE06": 4.07, "HISS": 4.12, "r²SCAN": 4.26}}}, "reaction_energy_at_mid-gap_eV": {"exchanging atoms with orthorhombic S₈": {"HSE06": -1.23, "HISS": -1.42, "r²SCAN": -1.31}, "from H₂S, giving off H₂": {"HSE06": -0.8, "HISS": -0.93, "r²SCAN": -1.03}}, "effect on the gap of In₀.₅Ga₀.₅As": {"bare, it is neutral across the gap; with the passivant, it is neutral across the gap": ["HSE06", "HISS", "r²SCAN"]}, "lowest_held_charges_as_the_Fermi_level_rises_through_that_gap": {"bare": {"HSE06": ["0"], "HISS": ["0"], "TASK": ["0"], "r²SCAN": ["0"]}, "passivated": {"HSE06": ["0"], "HISS": ["0"], "r²SCAN": ["0"]}}, "charge_transition_levels_eV": {"bare": "No deep level was found.", "passivated": "No deep level was found."}, "agreement_of_the_functionals": {"spread_of_the_binding_energy_at_mid-gap": "0.19 eV, or 5% of HSE06's binding energy", "all_give_the_reaction_with_the_elements_one_sign": true, "all_give_one_effect_on_the_gap": true}, "bare_at_mid-gap_in_HSE06": [{"charge": "0", "net_spin_moment_mu_B": 0, "atoms": [{"atom": "Al180", "bonds_angstrom": {"O151": 1.786, "O128": 1.789, "O154": 1.843, "As103": 2.432}, "bond_angles_degrees": [93.4, 107.8, 108.1, 111.7, 114.8, 118.3], "iao_charge": 1.15, "iao_charge_in_the_clean_stack": 1.36}, {"atom": "Al114", "bonds_angstrom": {"O191": 1.704, "O132": 1.846, "As103": 2.434, "As102": 2.517}, "bond_angles_degrees": [103.4, 104.7, 106.4, 107.5, 110.7, 123.2], "iao_charge": 0.93, "iao_charge_in_the_clean_stack": 1.11}, {"atom": "Al171", "bonds_angstrom": {"O145": 1.783, "O151": 1.87, "As103": 2.394, "As100": 2.421}, "bond_angles_degrees": [92.5, 95.8, 100.4, 110.5, 125.2, 128.8], "iao_charge": 0.8, "iao_charge_in_the_clean_stack": 1.11}, {"atom": "Ga96", "bonds_angstrom": {"As88": 2.402, "As104": 2.41, "As87": 2.452}, "bond_angles_degrees": [112.2, 118.9, 127.6], "iao_charge": 0.18, "iao_charge_in_the_clean_stack": 0.07}, {"atom": "As103", "bonds_angstrom": {"Al171": 2.394, "Al180": 2.432, "Al114": 2.434, "In95": 2.625}, "bond_angles_degrees": [71.5, 101.7, 109.3, 109.4, 113.0, 133.4], "iao_charge": -0.45, "iao_charge_in_the_clean_stack": -0.18}, {"atom": "As100", "bonds_angstrom": {"Al171": 2.421, "Ga92": 2.447, "In93": 2.621}, "bond_angles_degrees": [97.1, 106.0, 121.1], "iao_charge": -0.34, "iao_charge_in_the_clean_stack": -0.14}, {"atom": "O191", "bonds_angstrom": {"Al210": 1.692, "Al114": 1.704}, "bond_angles_degrees": [137.4], "iao_charge": -0.95, "iao_charge_in_the_clean_stack": -0.89}], "distances_across_the_defect_angstrom": {"Al180–Al171": 2.82, "Al180–Al114": 3.77, "Al114–Al171": 4.03}, "new_bonds_angstrom": {"As100–Al171": 2.42, "As103–Al114": 2.43, "As103–Al180": 2.43, "Al119–O228": 2.27, "O137–Al138": 2.16}, "broken_bonds_angstrom": {"Ga96–As103": 4.53, "As100–As103": 4.34, "Al171–O191": 3.95}, "largest_move_of_a_host_atom_angstrom": {"within 5 Å": 2.17, "beyond": 0.57}, "included_correction_for_periodic_images_eV": -0.02}], "passivated_in_HSE06": [{"charge": "0", "net_spin_moment_mu_B": 0, "atoms": [{"atom": "S248", "bonds_angstrom": {"Al180": 2.192, "Al114": 2.199, "Al171": 2.613}, "bond_angles_degrees": [72.8, 74.2, 108.8], "iao_charge": -0.43}], "new_bonds_angstrom": {"Al114–S248": 2.2, "Al171–S248": 2.61, "Al180–S248": 2.19}, "largest_move_of_a_host_atom_angstrom": {"within 5 Å": 0.25, "beyond": 0.12}, "included_correction_for_periodic_images_eV": 0.0, "near_atoms_angstrom": {"S248": [0.0, 0.0, 0.0], "Al180": [-1.4, 0.35, 1.65], "Al114": [2.05, 0.36, 0.72], "Al171": [0.12, 2.55, 0.58], "O151": [-1.31, 2.12, 1.79], "O191": [1.92, 2.13, 1.15], "In95": [-1.38, 0.45, -2.75], "O148": [-0.79, -2.62, 1.49], "O132": [2.0, -0.34, 2.38], "O154": [-0.56, -0.22, 3.14], "As103": [-0.3, 2.73, -1.79], "As98": [-2.34, -1.76, -1.59], "O128": [-3.04, -0.22, 1.36], "As102": [3.32, -0.82, -1.06], "Al236": [0.62, -3.57, 0.9], "Al213": [-0.65, -2.03, 3.21], "Al157": [1.12, 0.57, 3.67]}}], "run_times": ["r²SCAN relaxation in our DFT code, 16 runs (246 to 247 atoms): 140 to 942 s each on 16 vCPUs (AMD EPYC).", "search of the defect's forms with the learned potential PET-MAD, 4 runs (246 to 247 atoms): 137 to 944 s each on 16 vCPUs (AMD EPYC, Intel Xeon).", "r²SCAN single point with a search for lower states in our DFT code, 2 runs (246 to 247 atoms): 108 to 140 s each on 32 vCPUs (AMD EPYC).", "r²SCAN rough single points on the proposed forms in our DFT code, 11 runs (246 to 247 atoms): 31 to 253 s each on 16 vCPUs (AMD EPYC, AMD EPYC 9755, Intel Xeon).", "relaxations with a learned potential, and not DFT, 4 runs (246 to 247 atoms): 3 to 19 s each on one shared H100.", "HSE06 relaxation in our DFT code, 2 runs (246 to 247 atoms): 280 to 466 s each on 32 vCPUs (AMD EPYC, Intel Xeon).", "HSE06 single point with a search for lower states in our DFT code (247 atoms): 54 s on one H200.", "HSE06 single point with a search for lower states in our DFT code (246 atoms): 1,334 s on 60 vCPUs (Intel Xeon).", "HISS single point with a search for lower states in our DFT code, 2 runs (246 to 247 atoms): 81 to 82 s each on one H200.", "TASK single point with a search for lower states in our DFT code, 2 runs (246 to 247 atoms): 102 to 144 s each on 32 vCPUs (AMD EPYC).", "r²SCAN relaxation in our DFT code, 3 runs (247 atoms): 15 to 18 s each on one H100.", "r²SCAN single point with a search for lower states in our DFT code (247 atoms): 19 s on one H100.", "HSE06 relaxation in our DFT code (247 atoms): 22 s on one H100.", "HSE06 single point with a search for lower states in our DFT code (247 atoms): 55 s on one H100.", "HISS single point with a search for lower states in our DFT code (247 atoms): 78 s on one H100."]}